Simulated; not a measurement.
{"property": "formation energy and charge levels of a defect in a 2D semiconductor or insulator", "host": "monolayer GaS (GaSe type)", "formula": "GaS", "defect": "an adatom of Si", "symbol": "Si_ad", "series": ["Adatoms on monolayer GaS, with what is put in changing", "Monolayers with Si as an adatom, with the host changing"], "method": "Plane-wave PAW DFT in our DFT code, on a free-standing monolayer that repeats only in its plane, with no symmetry and no vibrations. r²SCAN+rVV10 made 112 rough relaxations in a cell of 48 sites at one k-point, from different sites, remade bonds, random moves and net spins, and from the lowest neutral shapes among 120 relaxations in a learned potential. The search had no starts from the learned potential PET-MAD. In 3,051 other cases its starts gave a neutral form over 0.1 eV (4% of a typical gap) below the other first starts' in 1.0%, and such a form of another defect in 2.4%. That test covered only neutral states. r²SCAN+rVV10 relaxed the lowest few at each charge in the main cell of 144 sites at Γ, and HSE06, which has no dispersion here, relaxed the lowest few of those, and each charge's shape at the next. r²SCAN+rVV10 also tried HSE06's lowest. rev-vdW-DF2 relaxed only r²SCAN+rVV10's lowest, or failing that HSE06's. Each of these three functionals has its own lattice, which is held. Forces were brought under 0.025 eV/Å. The charges from −2 to +2 were tried. The screened hybrid is a single point on HSE06's structure. It is r²SCAN with a share of exact exchange that follows the sheet's calculated screening, from 15% at short range to 100% at long range. Spin–orbit coupling is only in the values that name it, which are single points with any moment along the normal. Each listed charge's lowest state in the main cell was tested by our DFT code's search for lower electronic states. A charged cell is corrected to a lone defect by our own form of the dielectric-slab correction (after Komsa and others, Phys. Rev. X 4, 031044), with r²SCAN+rVV10's static polarisabilities and the far atoms' potentials.", "lab_check_and_known_error": "This kind missed its lab check for levels, sites and ionisation energies, and passed it for the type of doping. The levels were measured by tunnelling in Mo and W dichalcogenides on substrates, while these sheets are free, and are themselves uncertain by 0.1 to 0.35 eV. With spin–orbit shifts added, HSE06's one-electron levels missed 21 measured depths by 0.30 eV on average (14% of the gap, against a mark of 10%), mostly by being shallower, and ordered 87% of clearly different pairs rightly. Its charge transition levels missed 12 by 0.29 eV (15%), the screened hybrid's by 0.27 (14%), and both ordered only 55% rightly. HSE06 had the measured type of doping in 24 of 26 cases, and the site, shape or spin in 10 of 14, some of them measured on thicker crystals, and two hosts' ionisation energies missed by 3% on average. Before doubtful measurements were set aside those were 25 of 29, 10 of 15 and, for three hosts, 6%. No formation energy was checked against a measurement. In r²SCAN+rVV10, and mostly in Mo and W dichalcogenides, a cell about twice as large moved formation energies and levels by 0.02 eV on average (under 1% of the mean energy or gap), though a shallow carrier's can move by 0.2. In that functional VASP repeated 49 formation energies to 0.02 eV on average (0.7% of their mean size), and 99 levels to under 0.01 eV (0.3% of the gap). In 59 cases from across this kind, a search with three times the starts found an HSE06 state that was over 0.1 eV lower (4% of a typical gap) at 10 of 195 charges, by up to 0.85 eV, though at none in a Mo or W dichalcogenide.", "definitions": "A defect counts as named while its guests stay near their sites and no other atom leaves its own by most of a bond. Other defects of the same atoms, such as swaps, weren't searched in full. Charge transition levels are thermodynamic, between the lowest shapes and spins found at each charge, and include the weakly screened energy of charging a sheet in vacuum. Of the band gaps, only the screened hybrid's and G₀W₀'s have that energy too, so a level just beyond another method's edge (a negative depth) can be inside a free sheet's gap. The screened hybrid's depths can be a few tenths of an eV too large, as its gap is mostly wider than G₀W₀'s and lacks spin–orbit coupling. A substrate or a dielectric would narrow the gap, and make donors and acceptors shallower. A carrier spreads over the cell if its mean weight on the outer half of the atoms is over 60% of that on all. A charge that is only such a carrier isn't counted, and a method that doesn't hold a charge has no value for its levels. A defect that is positive at mid-gap acts as a donor, and one that is negative as an acceptor, while a neutral one may still be a deep trap. There two charges are given where a level lies within 0.1 eV, and a neutral defect's spread carrier counts as given up. The screening length is 2π times the in-plane polarisability. One-electron levels are Kohn–Sham eigenvalues above that method's valence band, aligned by the far atoms with no charge correction. They're among the ten bands on either side of the last filled one, less those that spread over the cell. Without spin or spin–orbit coupling each holds two electrons. HSE06's solid reservoirs have r²SCAN+rVV10's cells, which are scaled to its own minimum unless they hold layers, chains or molecules. In a limit that is rich in one of the host's elements, the monolayer sets the other's, and no further compound is considered. A method in which the monolayer is unstable against its elements has no such limits. Heights count from the bent sheet, and nearest atoms are in Å from the defect's middle, with z along the normal. Moments are Hirshfeld's. A small v is a vacancy.", "notes": ["Si_ad(0) is counted, in r²SCAN+rVV10 and the runs that start from it, with a net spin of 2 μB and another shape. There: One Si lies 2.20 Å beyond the sheet's outer plane of atoms, in line with a site of S along the normal, with 1 S at 2.26 Å.", "At the charge -2 the atoms ended in HSE06 as another defect than when neutral, or didn't settle, so the levels and the stable charges leave it out."], "host_values": {"lattice_constants_Å": {"HSE06": [3.598], "r²SCAN+rVV10": [3.577], "rev-vdW-DF2": [3.61]}, "bonds_in_HSE06_Å": {"Ga–S": [2.33], "Ga–Ga": [2.46]}, "band_gap_eV": {"HSE06": 3.24, "screened hybrid": 4.29, "r²SCAN+rVV10": 2.81, "rev-vdW-DF2": 2.43, "r²SCAN+rVV10 with spin–orbit coupling": 2.8, "G₀W₀ from r²SCAN, on HSE06's structure": 4.25}, "valence_band_from_the_vacuum_eV": {"HSE06": -6.78, "screened hybrid": -7.34, "r²SCAN+rVV10": -6.49, "rev-vdW-DF2": -6.45, "r²SCAN+rVV10 with spin–orbit coupling": -6.49}, "static_screening_length_in_r²SCAN+rVV10_Å": 32.8, "carriers_trapped_by_the_perfect_sheet": {"about": "In the same cells and methods, the sheet with no defect was searched for a pair of holes or of electrons that traps itself, from joined atoms and broken bonds, and in HSE06 for a single carrier, from a few distortions. A positive depth means that they are lower trapped than in the band, and a negative one that the state is metastable. No barrier to trapping was calculated, and none of this was checked against a measurement.", "states": [{"carriers": "two electrons", "structure_in_HSE06": "Of the host's atoms, these have drawn together: Ga–Ga from 4.36 to 2.71 Å. Of the host's atoms, these have drawn apart: Ga–S from 2.33 to 3.26 Å and Ga–S from 2.33 to 3.27 Å.", "transition": "(0/-2)", "below_the_conduction_band_eV": {"HSE06": -0.64, "screened hybrid": -0.13, "r²SCAN+rVV10": -0.77}}, {"carriers": "a hole", "structure_in_HSE06": "No bond is made or broken. The largest moment is 0.12 μB, on Ga.", "transition": "(+1/0)", "above_the_valence_band_eV": {"HSE06": -0.27, "screened hybrid": 0.25}}, {"carriers": "two holes", "structure_in_HSE06": "Of the host's atoms, these have drawn apart: Ga–Ga from 2.46 to 4.32 Å.", "transition": "(+2/0)", "above_the_valence_band_eV": {"HSE06": -0.43, "screened hybrid": 0.01, "r²SCAN+rVV10": -0.83}}]}, "formation_energy_eV_per_formula_unit": {"HSE06": -1.55, "r²SCAN+rVV10": -1.46, "rev-vdW-DF2": -1.28}}, "formation_energy_when_neutral_eV": {"caution": "Some of these results are doubtful; see the notes after them.", "from diamond-structure Si": {"HSE06": 3.66, "r²SCAN+rVV10": 3.72, "rev-vdW-DF2": 3.47}, "notes_on_the_results": {"caution": ["At the charge 0, r²SCAN+rVV10 has another shape or spin than HSE06, and rev-vdW-DF2 starts from that."]}}, "energy_released_as_the_free_neutral_atom_joins_the_sheet_eV": {"HSE06": 0.91, "r²SCAN+rVV10": 1.09, "rev-vdW-DF2": 1.15}, "charge_with_the_Fermi_level_at_mid_gap": {"HSE06": "+1 or 0", "screened hybrid": "+1 or 0", "r²SCAN+rVV10": "+1 or 0", "rev-vdW-DF2": "+1"}, "charges_stable_within_the_gap": {"HSE06": [2, 1, 0, -1], "screened hybrid": [2, 1, 0, -1]}, "charge_transition_levels": [{"transition": "(+2/+1)", "from_the_vacuum_eV": {"HSE06": -6.42, "screened hybrid": -6.59, "r²SCAN+rVV10": -6.51, "rev-vdW-DF2": -6.43, "r²SCAN+rVV10 with spin–orbit coupling": -6.51}, "above_the_valence_band_eV": {"HSE06": 0.36, "screened hybrid": 0.75, "r²SCAN+rVV10": -0.02, "rev-vdW-DF2": 0.02, "r²SCAN+rVV10 with spin–orbit coupling": -0.02}, "below_the_conduction_band_eV": {"HSE06": 2.88, "screened hybrid": 3.54, "r²SCAN+rVV10": 2.82, "rev-vdW-DF2": 2.41, "r²SCAN+rVV10 with spin–orbit coupling": 2.82}}, {"transition": "(+1/0)", "caution": "Some of these results are doubtful; see the notes after them.", "from_the_vacuum_eV": {"HSE06": -5.1, "screened hybrid": -5.13, "r²SCAN+rVV10": -5.11, "rev-vdW-DF2": -5.11, "r²SCAN+rVV10 with spin–orbit coupling": -5.11}, "above_the_valence_band_eV": {"HSE06": 1.68, "screened hybrid": 2.21, "r²SCAN+rVV10": 1.39, "rev-vdW-DF2": 1.34, "r²SCAN+rVV10 with spin–orbit coupling": 1.38}, "below_the_conduction_band_eV": {"HSE06": 1.56, "screened hybrid": 2.08, "r²SCAN+rVV10": 1.42, "rev-vdW-DF2": 1.09, "r²SCAN+rVV10 with spin–orbit coupling": 1.42}, "notes_on_the_results": {"caution": ["At the charge 0, r²SCAN+rVV10 has another shape or spin than HSE06, and rev-vdW-DF2 starts from that."]}}, {"transition": "(0/-1)", "caution": "Some of these results are doubtful; see the notes after them.", "from_the_vacuum_eV": {"HSE06": -4.05, "screened hybrid": -4.1, "r²SCAN+rVV10": -4.1, "rev-vdW-DF2": -4.48, "r²SCAN+rVV10 with spin–orbit coupling": -4.1}, "above_the_valence_band_eV": {"HSE06": 2.73, "screened hybrid": 3.24, "r²SCAN+rVV10": 2.4, "rev-vdW-DF2": 1.97, "r²SCAN+rVV10 with spin–orbit coupling": 2.39}, "below_the_conduction_band_eV": {"HSE06": 0.51, "screened hybrid": 1.05, "r²SCAN+rVV10": 0.41, "rev-vdW-DF2": 0.46, "r²SCAN+rVV10 with spin–orbit coupling": 0.41}, "notes_on_the_results": {"caution": ["At the charge 0, r²SCAN+rVV10 has another shape or spin than HSE06, and rev-vdW-DF2 starts from that."]}}], "agreement_of_the_methods": "HSE06, r²SCAN+rVV10 and rev-vdW-DF2 agree on the sign of the formation energy from the elements, and span 0.25 eV, or 7% of the largest. HSE06, screened hybrid, r²SCAN+rVV10 and rev-vdW-DF2 agree on its charge at mid-gap, though a level lies close to there. From the vacuum, the 4 functionals' (+2/+1) levels span 0.17 eV, or 5% of HSE06's gap. From the vacuum, the 4 functionals' (+1/0) levels span 0.03 eV, or 1% of HSE06's gap. From the vacuum, the 4 functionals' (0/-1) levels span 0.43 eV, or 13% of HSE06's gap.", "states": [{"charge": 2, "method": "HSE06", "net_spin_μB": 0, "structure": "One Si lies 1.43 Å beyond the sheet's outer plane of atoms, in line with a site of Ga along the normal, with 3 S at 2.41 Å. The sheet bends by 0.2 Å across the cell.", "Bader_charges_e": ["Si +1.23"], "one_electron_levels_in_the_gap_eV": {"HSE06": ["2.50 (×2): empty, 41% on Ga, 31% on S, 27% on Si", "2.60: empty, 41% on Ga, 34% on S, 25% on Si", "3.05 (×2): empty, 60% on Ga, 38% on S"], "r²SCAN+rVV10 with spin–orbit coupling": ["1.96 (×4): empty", "2.10 (×2): empty", "2.58 (×4): empty"]}, "charge_correction_eV": 3.24, "nearest_atoms": ["Si 0.00 0.00 3.57", "S 0.00 1.93 2.11", "S 1.67 -0.97 2.12", "S -1.67 -0.97 2.11", "Ga 0.00 -0.01 0.72"], "next_states_found": [{"higher_by_eV": {"HSE06": 0.02}, "net_spin_μB": 0, "structure": "One Si lies 1.37 Å beyond the sheet's outer plane of atoms, in a hollow, with 3 S at 2.40 Å."}]}, {"charge": 1, "method": "HSE06", "net_spin_μB": 1, "structure": "One Si lies 1.69 Å beyond the sheet's outer plane of atoms, bridging two atoms, with 2 S at 2.41 Å.", "largest_moments_μB": ["Si 0.69"], "Bader_charges_e": ["Si +0.75"], "one_electron_levels_in_the_gap_eV": {"HSE06": ["0.99: up, filled, 67% on Si, 20% on S, 13% on Ga", "2.79: up, empty, 44% on Ga, 31% on S, 24% on Si", "2.94: up, empty, 56% on Ga, 33% on S, 11% on Si", "2.75: down, empty, 38% on Ga, 31% on S, 31% on Si", "2.95: down, empty, 46% on Ga, 33% on S, 22% on Si", "2.98: down, empty, 58% on Ga, 34% on S, 7% on Si"], "r²SCAN+rVV10 with spin–orbit coupling": ["0.94: filled", "2.29 (×2): empty", "2.48 (×2): empty", "2.51: empty"]}, "charge_correction_eV": 0.82, "nearest_atoms": ["Si 0.00 0.00 3.93", "S -0.85 -1.46 2.21", "S 0.84 1.47 2.21", "Ga 1.02 -0.59 1.03", "S -2.73 1.58 2.28", "S 2.73 -1.57 2.24"]}, {"charge": 0, "method": "HSE06", "net_spin_μB": 0, "structure": "One S lies 0.60 Å outwards and 0.94 Å sideways from a site of S, with 1 Si at 2.19 Å and 2 Ga at 2.37 Å. From it, that site's other neighbours are 1 Ga at 3.51 Å. One Si lies 1.14 Å outwards and 1.19 Å sideways from a site of S, with 1 S at 2.19 Å and 1 Ga at 2.40 Å.", "Bader_charges_e": ["S -1.12", "Si +0.75"], "one_electron_levels_in_the_gap_eV": {"HSE06": ["0.01: filled, 64% on S, 35% on Ga", "0.74: filled, 36% on Si, 34% on Ga, 30% on S", "2.65: empty, 50% on Si, 27% on S, 24% on Ga", "3.15: empty, 60% on Ga, 37% on S"], "r²SCAN+rVV10 with spin–orbit coupling": ["1.81 (×2): filled"]}, "nearest_atoms": ["S 0.89 -0.52 3.01", "Si -0.96 0.56 3.52", "Ga 1.96 0.90 1.44", "Ga 0.20 -2.15 1.43", "Ga -1.78 1.03 1.33", "S -3.70 -0.02 2.31", "S -1.84 3.22 2.31", "S 2.00 -3.33 2.35", "S 3.88 -0.07 2.35", "S 1.84 3.05 2.38", "S -1.72 -3.12 2.38"], "next_states_found": [{"higher_by_eV": {"HSE06": 0.11}, "net_spin_μB": 2, "structure": "One Si lies 2.24 Å beyond the sheet's outer plane of atoms, in line with a site of S along the normal, with 1 S at 2.29 Å."}, {"higher_by_eV": {"HSE06": 0.28}, "net_spin_μB": 0, "structure": "One Ga lies 1.06 Å sideways from a site of Ga, with 2 S at 2.39 and 2.41 Å and 2 Ga at 2.47 and 2.51 Å. From it, that site's other neighbours are 1 S at 3.20 Å. One S lies 0.72 Å outwards and 0.67 Å sideways from a site of S, with 1 Si at 2.18 Å and 2 Ga at 2.42 Å. From it, that site's other neighbours are 1 Ga at 3.45 Å. One Si lies 1.60 Å beyond the sheet's outer plane of atoms, bridging two atoms, with 2 S at 2.18 and 2.21 Å. Those two sites are 2.33 Å apart."}]}, {"charge": -1, "method": "HSE06", "net_spin_μB": 1, "structure": "One Ga lies 1.00 Å sideways from a site of Ga, with 2 S at 2.32 and 2.40 Å and 2 Ga at 2.48 and 2.51 Å. From it, that site's other neighbours are 1 S at 3.18 Å. One S lies 0.74 Å outwards and 0.68 Å sideways from a site of S, with 1 Si at 2.26 Å and 2 Ga at 2.32 and 2.37 Å. From it, that site's other neighbours are 1 Ga at 3.44 Å. One Si lies 1.79 Å beyond the sheet's outer plane of atoms, bridging two atoms, with 2 S at 2.26 and 2.30 Å. Those two sites are 2.34 Å apart.", "largest_moments_μB": ["Si 0.63", "S 0.05", "S 0.05"], "Bader_charges_e": ["Ga +0.65", "S -1.08", "Si +0.80"], "one_electron_levels_in_the_gap_eV": {"HSE06": ["0.10: up, filled, 64% on S, 36% on Ga", "0.24: up, filled, 56% on S, 30% on Ga, 14% on Si", "1.18: up, filled, 61% on Ga, 34% on S, 6% on Si", "1.97: up, filled, 60% on Si, 22% on S, 18% on Ga", "0.11: down, filled, 64% on S, 36% on Ga", "0.33: down, filled, 51% on S, 26% on Ga, 23% on Si", "1.21: down, filled, 62% on Ga, 34% on S, 5% on Si"], "r²SCAN+rVV10 with spin–orbit coupling": ["0.10 (×2): filled", "0.25: filled", "0.34: filled", "1.13 (×2): filled", "1.84: filled"]}, "charge_correction_eV": 0.8, "nearest_atoms": ["Ga 1.15 -0.05 1.30", "S -0.02 0.86 3.10", "Si -1.13 -0.80 4.16", "Ga -1.27 2.09 1.50", "Ga 0.60 -0.73 -1.01", "S -1.32 -1.88 2.14", "S 2.47 -1.77 2.34", "Ga 2.50 2.05 1.08", "Ga 4.29 -0.84 1.25", "S -3.25 1.19 2.37", "S 2.36 4.14 2.25", "Ga 2.34 -3.85 1.31", "Ga -3.19 -0.87 1.27", "S -1.25 4.30 2.34", "S 4.36 1.24 2.28"], "next_states_found": [{"higher_by_eV": {"HSE06": 0.09}, "net_spin_μB": 1, "structure": "One S lies 0.50 Å outwards and 0.99 Å sideways from a site of S, with 1 Si at 2.23 Å and 2 Ga at 2.31 Å. From it, that site's other neighbours are 1 Ga at 3.35 Å. One Si lies 1.33 Å outwards and 1.08 Å sideways from a site of S, with 1 S at 2.23 Å and 1 Ga at 2.40 Å. The sheet bends by 0.2 Å across the cell."}]}], "lowest_neutral_shapes_of_the_search": [{"method": "r²SCAN+rVV10, roughly, in the small cell", "above_the_lowest_eV": 0.0, "net_spin_μB": 2, "structure": "One Si lies 2.20 Å beyond the sheet's outer plane of atoms, in line with a site of S along the normal, with 1 S at 2.26 Å."}, {"method": "r²SCAN+rVV10, roughly, in the small cell", "above_the_lowest_eV": 0.18, "net_spin_μB": 0, "structure": "One S lies 0.61 Å outwards and 0.95 Å sideways from a site of S, with 1 Si at 2.18 Å and 2 Ga at 2.37 Å. From it, that site's other neighbours are 1 Ga at 3.47 Å. One Si lies 1.15 Å outwards and 1.17 Å sideways from a site of S, with 1 S at 2.18 Å and 1 Ga at 2.39 Å."}, {"method": "r²SCAN+rVV10, roughly, in the small cell", "above_the_lowest_eV": 0.23, "net_spin_μB": 0, "structure": "One Ga lies 0.94 Å sideways from a site of Ga, with 2 S at 2.38 Å and 2 Ga at 2.45 and 2.52 Å. From it, that site's other neighbours are 1 S at 3.06 Å. One S lies 0.75 Å outwards and 0.64 Å sideways from a site of S, with 1 Si at 2.27 Å and 2 Ga at 2.37 Å. From it, that site's other neighbours are 1 Ga at 3.35 Å. One Si lies 1.48 Å beyond the sheet's outer plane of atoms, in a hollow, with 3 S at 2.27, 2.33 and 2.50 Å. Those two sites are 2.33 Å apart."}, {"method": "r²SCAN+rVV10, roughly, in the small cell", "above_the_lowest_eV": 0.24, "net_spin_μB": 0, "structure": "One Ga lies 0.18 Å inwards and 1.13 Å sideways from a site of Ga, with 2 S at 2.38 and 2.47 Å and 2 Ga at 2.44 and 2.47 Å. From it, that site's other neighbours are 1 S at 3.56 Å. One Si lies 2.42 Å outwards and 0.56 Å sideways from a site of Ga, with 2 S at 2.19 and 2.22 Å. Of the host's atoms, these have drawn apart: Ga–S from 2.33 to 3.42 Å."}], "run_times": ["r²SCAN+rVV10 single point in our DFT code (48 atoms): 14 s on 4 vCPUs (AMD EPYC).", "r²SCAN+rVV10 rough relaxations of the search, up to eight in turn, in our DFT code, 20 runs (49 atoms): 63 to 2,845 s each on 4 vCPUs (AMD EPYC 9755).", "relaxations with a learned potential, and not DFT (49 atoms): 3 s on one shared H100.", "r²SCAN+rVV10 single point in our DFT code, 7 runs (144 to 145 atoms): 38 to 248 s each on 16 vCPUs (AMD EPYC, AMD EPYC 9755).", "r²SCAN+rVV10 relaxation in our DFT code, 12 runs (145 atoms): 137 to 531 s each on 16 vCPUs (AMD EPYC 9755, AMD EPYC 9845).", "HSE06 single point in our DFT code (144 atoms): 14 s on one H200.", "HSE06 relaxation in our DFT code, 18 runs (145 atoms): 12 to 37 s each on one H100.", "HSE06 search for a lower electronic state in our DFT code, 8 runs (145 atoms): 33 to 44 s each on one H100.", "r²SCAN+rVV10 search for a lower electronic state in our DFT code, 7 runs (145 atoms): 292 to 563 s each on 16 vCPUs (AMD EPYC 9755).", "screened hybrid single point in our DFT code (144 atoms): 35 s on one H200.", "screened hybrid single point with a search for a lower electronic state in our DFT code, 5 runs (145 atoms): 40 to 108 s each on one H100.", "rev-vdW-DF2 single point in our DFT code (144 atoms): 43 s on 16 vCPUs (AMD EPYC).", "rev-vdW-DF2 relaxation with a search for a lower electronic state in our DFT code, 5 runs (145 atoms): 160 to 525 s each on 16 vCPUs (AMD EPYC 9755).", "r²SCAN+rVV10 spin–orbit single point in our DFT code (144 atoms): 12 s on one H200.", "r²SCAN+rVV10 spin–orbit single point with a search for a lower electronic state in our DFT code, 5 runs (145 atoms): 14 to 34 s each on one H100."]}